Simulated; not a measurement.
{"formula": "AuCr2HS4", "space_group": "P-6m2", "property": "band gap", "method": {"name": "HSE06, without phonons or spin–orbit coupling, but for the values that name the coupling", "program": "dft", "known_error": "In our tests on 44 magnetic insulators of 3d metals, HSE06 missed the measured gap, mostly an edge of absorption, by 0.7 eV on average, and was usually too wide."}, "notes": ["HSE06's band edges were sought on its k-mesh, at points where the ground state's bands lie at or near their edges, and where its own levels pointed to a narrower gap. So a place that symmetry doesn't fix is usually taken from those bands, and is only rough.", "HSE06 can open a false gap in a magnetic chalcogenide, pnictide or intermetallic compound of V, Cr, Fe, Co or Ni that is really a metal, or make a real gap far too wide: in one of our tests three times the measured one.", "That is with the moments along c, and is only an estimate, since a magnet's band edges may be other states in the two methods.", "Coordinates of k are in the reciprocal axes of the conventional cell.", "The remaining notes are on the crystal's structure and ground state.", "r²SCAN can choose the wrong magnetic order, or give one to a crystal that really has none."], "values": {"band_gap_eV": 2.22, "gap_type": "indirect", "valence_top_at": "Γ", "conduction_bottom_at": "near k = (0.36, 0, 0.08)", "least_direct_gap_eV": 2.96, "least_direct_gap_at": "near k = (0.17, 0, 0)", "band_gap_with_spin_orbit_eV": 2.11}, "structure": {"cell": {"a": 3.551, "c": 12.873}, "sites": [["Au", "1a", 0, 0, 0], ["Cr", "2h", "1/3", "2/3", 0.2759], ["H", "1f", "2/3", "1/3", 0.5], ["S", "2g", 0, 0, 0.1785], ["S", "2i", "2/3", "1/3", 0.3735]], "relaxed_in": "r²SCAN", "starting_structure": "a calculated one from the Open Quantum Materials Database"}, "ground_state": {"method": "r²SCAN", "program": "dft", "energy_above_hull_meV_per_atom": 26, "band_gap_eV": 1.51, "band_gap_with_spin_orbit_eV": 1.41, "magnetic_order": "antiferromagnetic"}, "notes_on_the_results": {"notes": ["The gap with spin–orbit coupling is HSE06's, less the 0.11 eV that the coupling takes from the gap in r²SCAN on this structure."]}, "run_times": {"this_property": ["HSE06 single point with band energies (8 atoms, 72 k-points, bands at 3 k-points, spin-polarised): 50 s on 16 vCPUs (Intel Xeon)."]}}